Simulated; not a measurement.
{"fragment": "CH3C(CH3)N", "formula": "C3H6N", "face": "NiSi₂(111)", "about": "Part of a network of reactions for the thermal atomic layer deposition of NiSi2 on itself. The slab was cut from the crystal at rev-vdW-DF2's lattice (a = 5.437 Å), and is 10.9 Å thick, with its lowest 50% of atoms held and Si outermost. In rev-vdW-DF2 it had the lowest surface energy of 18 endings of 9 low-index faces that aren't polar, each in its smallest cell, at chemical potentials midway between those of the film's equilibria with its two neighbouring solids. In rev-vdW-DF2's tests of this slab with Cl, CO and an adatom, a finer k-mesh than the energies' moved an energy of adsorption by up to 0.02 eV (2.5%), a wider cell (where the site was the same) by 0.009 eV (1.1%), and more held layers by 0.01 eV (1.2%), where the percentages are of those energies' mean size.", "method": "Plane-wave PAW DFT. rev-vdW-DF2 made the structures and vibrations, from starts that learned potentials proposed, and r²SCAN+rVV10, optB88-vdW and RPBE are single points on those structures. optB88-vdW is close kin to rev-vdW-DF2, so their agreement shows little, and RPBE has no dispersion, so it binds large fragments too weakly. A star marks what is adsorbed. Each fragment is alone in its cell on a clean face, where a film that grows is crowded and rough. Energies are electronic, with no zero-point energy unless they say so. The slab is Ni36Si72, with its lowest 54 atoms held, in a cell of 1.15 nm² by 30 Å, with a dipole correction. Its k-mesh is 2×2 shifted for structures and 3×3 shifted for energies, which are extrapolated from a Gaussian smearing of 0.2 eV. Each energy had a search for lower electronic states. rev-vdW-DF2's also tested for a magnet, and the other methods have spin only where it found one. Free molecules and solids were relaxed in rev-vdW-DF2 too, in cells and meshes of their own, and each method has one cutoff for them and the slab. Atoms count as bonded within 1.22 times the sum of their covalent radii plus 0.1 Å, and hollows of different stacking aren't told apart. Wavenumbers are with the slab held still, so by the reduced mass the stretch of a bond to one of its atoms is too low, by up to about half where that atom is much the lighter.", "search": "The learned potential PET-MAD relaxed 112 starts, which were made by docking it at random sites. It then tried 64 changes to the lowest. Another learned potential relaxed 144 more starts. DFT relaxed 5 of the proposed structures.", "known_errors": ["Against 9 binding energies of H, O and small molecules on Ru, Rh and Ir, derived from measurements, the mean absolute error was 0.33 eV (29% of the mean size) in rev-vdW-DF2, 0.49 (43%) in r²SCAN+rVV10, 0.33 (29%) in optB88-vdW and 0.29 (25%) in RPBE. In rev-vdW-DF2, all of them were too strong. RPBE's error is mostly that of NH₃ and two alkanes, which it binds too weakly or not at all. In rev-vdW-DF2, 7 differences between them of over 0.2 eV (0.61 on average) were 25% off, and 100% had the right sign. So rev-vdW-DF2 missed our pass mark (0.2 eV and 25%, with differences under 50% off and 85% right in sign). Trends between faces are barely tested. No measured case had a halogen, a precursor or a large ligand, or was on Mo or a compound.", "A random 75 early fragments were searched again, about three times as hard and from another seed. In rev-vdW-DF2 that found a state over 0.1 eV lower (3% of a mean formation energy) in 6 of them, by at most 0.8 eV. The larger ones among them had had about 50 to 65 starts on PET-MAD, where later ones have 112."], "formation_energy_eV": {"reaction": "3 CH4(g) + NH3(g) → CH3C(CH3)N* + 4.5 H2(g)", "rev-vdW-DF2": 2.27, "r²SCAN+rVV10": 2.55, "optB88-vdW": 2.13, "RPBE": 3.23, "range": "1.10 eV, 43% of their mean size (0.42 eV without RPBE)", "signs": "agree"}, "in_rev-vdW-DF2": {"bonded": "N to 1 Si", "bonds_to_the_slab_Å": {"N10–Si(s)": [1.71]}, "own_bonds_Å": {"C1–C5": 1.5, "C5–C6": 1.5, "C5–N10": 1.28}, "bader_charge_e": -0.74, "bader_charges_e": {"C1": -0.01, "C5": 0.73, "C6": 0.01, "N10": -1.6}, "work_function_eV": {"clean": 4.74, "with_it": 4.08}, "largest_move_of_a_slab_atom_Å": 0.07, "poses_and_their_eV_above_it_on_the_structures_mesh": [["N to 1 Si", 0.0], ["N to 1 Ni and 1 Si", 0.2]], "structure_Å": "C1 0.00 0.00 2.95; H2 -0.86 0.52 2.48; H3 0.89 0.29 2.38; H4 0.10 0.36 3.99; C5 -0.21 -1.49 2.86; C6 -0.44 -2.22 4.15; H7 -0.61 -3.29 3.97; H8 0.43 -2.09 4.82; H9 -1.31 -1.80 4.68; N10 -0.23 -2.13 1.75; Si(s) -0.09 -1.87 0.07"}, "run_times": ["a search for a fragment's poses with the learned potential PET-MAD (118 atoms): 1,079 s on 16 vCPUs (Intel Xeon).", "relaxations with a learned potential, and not DFT (118 atoms): 21 s on one shared H100.", "rev-vdW-DF2 relaxation of a slab, 6 runs (108 to 118 atoms): 33 to 1,563 s each on 16 vCPUs (AMD EPYC, Intel Xeon).", "rev-vdW-DF2 single point on a slab, with a search for lower electronic states, 3 runs (108 to 118 atoms): 26 to 335 s each on 16 vCPUs (AMD EPYC).", "r²SCAN+rVV10 single point on a slab, with a search for lower electronic states, 2 runs (108 to 118 atoms): 154 to 205 s each on 16 vCPUs (AMD EPYC).", "optB88-vdW single point on a slab, with a search for lower electronic states, 2 runs (108 to 118 atoms): 47 to 111 s each on 16 vCPUs (AMD EPYC, Intel Xeon).", "RPBE single point on a slab, with a search for lower electronic states, 2 runs (108 to 118 atoms): 34 to 164 s each on 16 vCPUs (AMD EPYC, Intel Xeon).", "rev-vdW-DF2 force constants of an adsorbate by finite differences in the DFT code, 2 runs (118 atoms): 923 to 1,424 s each on 16 vCPUs (Intel Xeon)."]}